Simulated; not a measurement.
{"subject": "Diffusion of one Mo adatom on Mo(110) with Zn in a quarter of its top layer", "series": ["Adatoms on Mo(110) with Zn in a quarter of its top layer, in which the adatom changes", "Mo adatoms on Mo(110), with a solute in a quarter of its top layer, in which the solute changes"], "substrate": "The cell has Mo₆₀Zn₄ and one adatom, in 10.89 × 10.89 Å at 109°, and is 22.2 Å high. It was cut from the bcc crystal (a = 3.143 Å in r²SCAN+rVV10), with close-packed rows along x, and its lowest 32 atoms are held. The added element's arrangement is a chosen model, p(2×2), and wasn't compared with others, such as mixed, clustered or misfitted ones. The clean slab was relaxed in each semilocal method, also from one random shake, which found nothing lower by over 0.02 eV. No other reconstruction was tried, whatever the real face does.", "method": {"r²SCAN+rVV10": "Plane-wave PAW in the DFT code, with a cutoff of 450 eV (the middle of a smooth one), 3 × 3 k-points centred on Γ, Gaussian smearing of 0.15 eV extrapolated to zero, and a dipole correction. Spin is collinear, with a free moment. Each site and saddle is converged to 0.03 eV/Å on DFT's own forces, and each saddle's DFT curvature along its path is negative or nearly zero, unless a doubt says otherwise. Forces had an SCF tolerance of 1e-6 eV an atom, which is looser than the default. Each energy had the default, and the program's search for lower electronic states.", "PBEsol": "Converged in the same way at its own lattice constant (-0.4%), with a cutoff of 420 eV. Its points began at r²SCAN+rVV10's, and it had no search of its own for other sites or paths.", "RPBE": "Converged in the same way at its own lattice constant (+1.0%), with a cutoff of 420 eV. Its points began at r²SCAN+rVV10's, and it had no search of its own for other sites or paths.", "search": "The learned potential PET-MAD-S v1.6.0 and then PET-OMat-S v1.0.0, corrected to this case's 28 r²SCAN+rVV10 points, proposed the structures. From 14 unlike places it found 2 sites and traced 4 paths between sites, and 5 exchanges with one surface atom, of which DFT followed the lowest if it came within about 0.6 eV of the hops. Every energy here is DFT's, but which sites a saddle joins, and the stability of each point in other directions, rest on that corrected potential.", "left_out": "The energies have no zero-point or thermal part, and no spin–orbit coupling. The cell is neutral, and the surface has no defects but those named."}, "known_errors": ["No measurement on a strained, capped, alloyed or partly covered metal was compared. Against 87 measured barriers on flat faces, mostly of metals, r²SCAN+rVV10's median error is 26% (0.08 eV), more often too high than too low, which misses our mark of 20%. Between cases that share an adatom or a substrate and differ by over 0.1 eV, it has the right order in 169 of 186 pairs, with a mean error of 47% of the mean difference. The measurements have errors too, and those of different laboratories sometimes differ severalfold. On the 67 that all three have, the median errors are 25% in r²SCAN+rVV10, 26% in PBEsol and 19% in RPBE.", "Against 26 measured adsorption energies of metal atoms, nearly all on metals, r²SCAN+rVV10's median error is 26% (0.53 eV; always guessing the measured median gives 15%), and it binds too strongly in 21. That misses our mark of 10%.", "A harder search from other starts, begun on another potential, was made for 24 random cases of this sort. It changed none of 31 barriers by over 0.03 eV, and 2 more had a value in only one of the searches. Rearranged structures are only met by chance, and it met one over 0.1 eV below the usual search's lowest in 1 of those cases. In one its lowest site was 1.6 eV (20%) higher.", "In 15 random cases on flat metals, two more layers with a finer k-mesh and more vacuum changed barriers by a mean of 0.01 eV (2% of their mean size) and at most 0.03 eV, and adsorption energies by a mean of 0.04 eV (1% or less of their mean size) and at most 0.14 eV. In 1 case the larger cell gave no barrier. In one more the two cells' lowest sites were unlike structures, 2.8 eV apart.", "In 11 random cases on flat metals, a wider cell changed barriers by a mean of 0.01 eV (3% of their mean size) and at most 0.07 eV, and adsorption energies by a mean of 0.04 eV (1% of their mean size) and at most 0.11 eV. In one more the two cells' lowest sites were unlike structures, 1.1 eV apart."], "meanings": "An adsorption energy is from the clean slab and the free atom, and is negative where the atom binds. A barrier for hopping is the highest saddle on the lowest route that was found from the adatom's lowest site to a copy of it, less that site's energy. A structure counts as rearranged, and not as a site, if an atom of the slab has left its place, or if the adatom lies over 2 Å below where it would touch the slab from above (by covalent radii). In an exchange the adatom takes a surface atom's place, and that atom becomes the adatom. Its barrier also counts from the lowest site.", "energies_eV": {"barrier for hopping, in the easiest direction": {"r²SCAN+rVV10": 1.32, "PBEsol": 1.439, "RPBE": 1.425}, "barrier for exchange with a surface atom": {"r²SCAN+rVV10": 1.202, "PBEsol": 1.078, "RPBE": 1.079}, "adsorption energy": {"r²SCAN+rVV10": -4.717, "PBEsol": -5.807, "RPBE": -4.588}, "energy after an exchange, from the adatom's lowest site": {"r²SCAN+rVV10": -1.244}}, "agreement_between_methods": ["The barrier for hopping spans 0.119 eV among these 3 methods, or 9% of their mean size.", "The adsorption energy spans 1.219 eV among these 3 methods, or 24% of their mean size.", "Of the easiest hop and exchange, exchange is lower in r²SCAN+rVV10, PBEsol and RPBE.", "They agree on the sign of each energy that more than one of them gives."], "rates_per_second": {"about": "At 25, 100, 250 and 400 °C, for crossing one copy of that saddle from the site that its barrier counts from, by transition-state theory with no tunnelling or recrossing. Every method takes r²SCAN+rVV10's prefactors, which treat the adatom alone, on a held slab, as a quantum harmonic oscillator. The prefactors haven't been checked against measurements, and an error of 0.1 eV in a barrier changes a rate 49-fold at 25 °C and 5.6-fold at 400 °C.", "hopping, in the easiest direction": {"prefactor": "3.8e12, 3.7e12, 3.7e12, 3.7e12 (from vibrations of 2.6, 3.6 and 7.1 THz at the site, and 3.4 and 5.3 THz across the saddle)", "r²SCAN+rVV10": "1.8e-10, 5.6e-6, 7.1e-1, 4.8e2", "PBEsol": "1.8e-12, 1.4e-7, 5.1e-2, 6.2e1", "RPBE": "3.1e-12, 2.1e-7, 6.9e-2, 7.9e1", "fastest_over_slowest": "1.0e2, 40, 14, 7.8"}, "exchange with a surface atom": {"prefactor": "3.8e12, 3.7e12, 3.7e12, 3.7e12 (assumed to be that for hopping in the easiest direction, so these rates may be tenfold off or more)", "r²SCAN+rVV10": "1.8e-8, 2.2e-4, 9.7e0, 3.7e3", "PBEsol": "2.3e-6, 1.0e-2, 1.5e2, 3.1e4", "RPBE": "2.2e-6, 1.0e-2, 1.5e2, 3.1e4", "fastest_over_slowest": "1.2e2, 47, 16, 8.5"}}, "routes_in_r²SCAN+rVV10": {"barrier for hopping, in the easiest direction": "Routes of this height span the whole plane. On the corrected potential one of them has 2 moves, of 3.0 and 2.4 Å, and advances by (5.4, 0.0) Å.", "barrier for exchange with a surface atom": "On the corrected potential the Zn atom that is pushed out ends 3.4 Å from where the adatom was."}, "sites_and_saddles_in_r²SCAN+rVV10": {"lowest site": {"place": "0.2 Å from a long bridge (the lattice's own site)", "nearest_neighbours_A": "2 Mo at 2.37, 1 Mo at 2.69", "height_over_the_clean_slab's_outermost_atom_A": 1.58, "most_displaced_atom_of_the_slab": "Zn, by 0.18 Å", "adatom's_Bader_charge_e": -0.09, "adatom's_Hirshfeld_moment_muB": 0.0, "change_in_the_work_function_eV": -0.34, "atoms_around_the_adatom_A": "Mo 0.00 0.00 0.00; Mo 1.09 1.14 -1.76; Mo -0.71 -1.41 -1.76; Mo -1.68 1.18 -1.73; Zn 2.00 -1.41 -1.41; Mo 0.23 -0.17 -3.89; Zn 0.22 3.74 -1.58; Zn -3.46 -1.45 -1.58"}, "saddle of the hop": {"energy_over_the_lowest_site_eV": 1.32, "place": "a short bridge", "nearest_neighbours_A": "1 Mo at 2.24", "height_over_the_clean_slab's_outermost_atom_A": 1.74, "most_displaced_atom_of_the_slab": "Zn, by 0.23 Å", "adatom's_Bader_charge_e": 0.04, "adatom's_Hirshfeld_moment_muB": 1.95, "cell's_moment_muB": 1.49, "change_in_the_work_function_eV": -0.39, "adatom's_rough_share_of_the_motion_along_the_path": 0.89, "atoms_around_the_adatom_A": "Mo 0.00 0.00 0.00; Mo -1.22 0.10 -1.87; Zn 1.65 0.12 -1.91; Mo -0.31 -2.45 -1.90; Mo 0.58 2.60 -1.88; Mo 2.39 -2.47 -1.91; Mo -2.15 2.69 -1.92"}, "saddle of the exchange": {"energy_over_the_lowest_site_eV": 1.202, "nearest_neighbours_A": "1 Mo at 2.39, 2 Mo at 2.46, 1 Zn at 2.52", "height_over_the_clean_slab's_outermost_atom_A": 1.0, "most_displaced_atom_of_the_slab": "Zn, by 1.58 Å, with its neighbours 1 Mo at 2.52, 1 Mo at 2.57, 2 Mo at 2.64 Å", "adatom's_Bader_charge_e": -0.11, "adatom's_Hirshfeld_moment_muB": 0.0, "change_in_the_work_function_eV": -0.08, "adatom's_rough_share_of_the_motion_along_the_path": 0.24, "atoms_around_the_adatom_A": "Mo 0.00 0.00 0.00; Mo -1.19 -1.68 -1.22; Mo 1.71 -1.31 -1.18; Mo -1.81 1.18 -1.18; Zn 1.45 2.05 0.12; Mo -0.09 -0.13 -3.23; Mo 3.53 1.09 -1.19; Mo -0.15 3.69 -1.19"}, "end of the exchange": {"energy_over_the_lowest_site_eV": -1.244, "nearest_neighbours_A": "1 Zn at 2.59, 2 Mo at 2.66, 2 Mo at 2.67, 1 Mo at 2.68, 1 Mo at 2.69, 2 Mo at 3.09, 1 Mo at 3.18", "height_over_the_clean_slab's_outermost_atom_A": -0.13, "most_displaced_atom_of_the_slab": "Zn, by 2.48 Å, with its neighbours 1 Mo at 2.58, 1 Mo at 2.59, 1 Mo at 2.91, 1 Mo at 2.92 Å", "place": "in the place of the atom that it pushed out", "adatom's_Bader_charge_e": -0.05, "adatom's_Hirshfeld_moment_muB": 0.0, "change_in_the_work_function_eV": -0.08, "atoms_around_the_adatom_A": "Mo 0.00 0.00 0.00; Zn 0.97 1.38 1.96; Mo 2.66 0.04 0.00; Mo -0.86 2.52 0.00; Mo 0.88 -2.52 -0.05; Mo -2.67 -0.01 -0.05; Mo -0.90 -1.28 -2.18; Mo 0.92 1.30 -2.17; Mo 1.80 -1.26 -2.17; Mo -1.78 1.28 -2.17; Mo -1.84 -2.59 -0.07; Mo 1.88 2.66 -0.08"}, "other site 1": {"energy_over_the_lowest_site_eV": 0.274, "place": "a long bridge (the lattice's own site)", "nearest_neighbours_A": "1 Mo at 2.36, 1 Zn at 2.50, 2 Mo at 2.56", "height_over_the_clean_slab's_outermost_atom_A": 1.38, "most_displaced_atom_of_the_slab": "Zn, by 0.31 Å", "adatom's_Bader_charge_e": -0.09, "adatom's_Hirshfeld_moment_muB": 0.0, "change_in_the_work_function_eV": -0.3, "atoms_around_the_adatom_A": "Mo 0.00 0.00 0.00; Mo -1.00 -1.41 -1.61; Zn 1.18 1.66 -1.46; Mo 1.81 -1.04 -1.49; Mo -1.59 1.36 -1.49; Mo 0.09 0.13 -3.69; Mo -3.63 -1.17 -1.56; Mo 0.11 -3.81 -1.56"}}, "clean_surface": {"work_function_eV": {"r²SCAN+rVV10": 4.56, "PBEsol": 4.55, "RPBE": 4.29}, "top_layer's_d_band_centre_from_the_Fermi_level_eV": {"r²SCAN+rVV10": {"Mo": -0.16, "Zn": -6.75}}}, "free_atom": {"moment_muB": {"r²SCAN+rVV10": 6.0, "PBEsol": 6.0, "RPBE": 6.0}}, "run_times": ["r²SCAN+rVV10 relaxation of a bulk metal in the DFT code (1 atoms): 9 s on 8 vCPUs (AMD EPYC).", "r²SCAN+rVV10 relaxation of a clean slab (64 atoms): 408 s on 16 vCPUs (AMD EPYC).", "search for sites and paths on the learned potential PET-MAD-S v1.6.0 (65 atoms): 312 s on 8 vCPUs (AMD EPYC).", "r²SCAN+rVV10 single points that steer the search in the DFT code, 6 runs (65 atoms): 147 to 681 s each on 16 vCPUs (AMD EPYC, Intel Xeon).", "search for sites and paths on the learned potential PET-OMat-S v1.0.0, corrected to the DFT points so far, 4 runs (65 atoms): 175 to 628 s each on 8 vCPUs (AMD EPYC).", "r²SCAN+rVV10 points that settle a minimum, and its search for lower states, in the DFT code, 3 runs (65 atoms): 752 to 1,803 s each on 16 vCPUs (AMD EPYC, Intel Xeon).", "r²SCAN+rVV10 points that settle a saddle, and its search for lower states, in the DFT code, 2 runs (65 atoms): 821 to 1,183 s each on 16 vCPUs (AMD EPYC).", "r²SCAN+rVV10 single point of a clean slab, with the search for lower states, in the DFT code (64 atoms): 720 s on 16 vCPUs (Intel Xeon).", "r²SCAN+rVV10 states of a free atom in the DFT code (1 atoms): 25 s on 8 vCPUs (AMD EPYC).", "r²SCAN+rVV10 single points for the adatom's vibrations in the DFT code, 2 runs (65 atoms): 295 to 722 s each on 16 vCPUs (AMD EPYC).", "PBEsol relaxation of a bulk metal in the DFT code (1 atoms): 7 s on 8 vCPUs (AMD EPYC).", "PBEsol relaxation of a clean slab, 2 runs (64 atoms): 37 to 331 s each on 16 vCPUs (AMD EPYC).", "PBEsol single point of a clean slab, with the search for lower states, in the DFT code (64 atoms): 362 s on 16 vCPUs (AMD EPYC).", "PBEsol states of a free atom in the DFT code (1 atoms): 10 s on 8 vCPUs (AMD EPYC).", "PBEsol points that settle a minimum, and its search for lower states, in the DFT code, 2 runs (65 atoms): 331 to 434 s each on 16 vCPUs (AMD EPYC).", "PBEsol points that settle a saddle, and its search for lower states, in the DFT code, 2 runs (65 atoms): 596 to 852 s each on 16 vCPUs (AMD EPYC).", "RPBE relaxation of a bulk metal in the DFT code (1 atoms): 7 s on 8 vCPUs (AMD EPYC).", "RPBE relaxation of a clean slab, 2 runs (64 atoms): 33 to 485 s each on 16 vCPUs (AMD EPYC).", "RPBE single point of a clean slab, with the search for lower states, in the DFT code (64 atoms): 499 s on 16 vCPUs (Intel Xeon).", "RPBE states of a free atom in the DFT code (1 atoms): 9 s on 8 vCPUs (AMD EPYC).", "RPBE points that settle a minimum, and its search for lower states, in the DFT code, 2 runs (65 atoms): 564 to 581 s each on 16 vCPUs (AMD EPYC).", "RPBE points that settle a saddle, and its search for lower states, in the DFT code, 2 runs (65 atoms): 702 to 781 s each on 16 vCPUs (AMD EPYC)."]}